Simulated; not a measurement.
{"formula": "YMgCu2", "space_group": "Amm2", "property": "orbital make-up of the electronic states", "method": {"name": "r²SCAN, with Löwdin's projections of the states", "program": "our DFT code", "known_error": "In our tests on 61 crystals, our DFT code and VASP agreed within 0.05 eV on a centre and 1 point on a share nine times in ten, but another choice of orbitals often changes a share by 10 to 60% of itself, and typically moves a centre by 0.1 eV, or by 0.3 for an early metal's d and 0.7 for a metal's p."}, "notes": ["Our DFT code projects the states on free atoms' orbitals, made orthogonal by Löwdin's method, and our own script averages over energy, so counts and shares are approximate.", "A shell's centre is the mean energy of the middle 80% of its filled states, over all its element's atoms, and its marks are the means around their 10% and 90% points. Its count includes its share of the bonds, so a formally empty shell has one too.", "Energies are from the Fermi level, and states are counted down to −12 eV, or −17 for Y 4d. A shell may have gaps between its marks, so its centre is a mean and needn't be a level. Weight in a distant band can pull a mark far out, and the centre too.", "Densities of states are of both spins, and are converged to about 5%, except beside narrow peaks and in dips. Those at the Fermi level are averaged over about 0.1 eV, so beside a steep edge they take in its tail.", "The d shell of Y is wide enough to take in part of the neighbours' states, so its weight in the filled states and at the Fermi level can be too high."], "caution": "Some of these results are doubtful; see the notes after them.", "values": {"filled_shells": {"Y 4d": {"electrons_per_atom": 2.4, "centre_eV": -2.06, "lower_mark_eV": -4.4, "upper_mark_eV": -0.2}, "Cu 3d": {"electrons_per_atom": 9.8, "centre_eV": -3.28, "lower_mark_eV": -4.0, "upper_mark_eV": -2.5}}, "states_at_the_fermi_level_per_eV_per_atom": 0.65, "mean_states_per_eV_per_atom_in_ranges_from_the_fermi_level": {"−1.5 to 0 eV": 0.44, "−0.3 to 0 eV": 0.63, "0 to 0.3 eV": 0.59, "0 to 1.5 eV": 0.61}, "shares_at_the_fermi_level_percent": {"Y 4d": 49, "Cu 3d": 8, "the rest": 43}, "states_at_the_fermi_level_per_eV_per_atom_of_its_element": {"Y 4d": 1.27, "Cu 3d": 0.11}}, "structure": {"cell": {"a": 4.033, "b": 3.757, "c": 10.185}, "sites": [["Y", "2a", 0, 0, 0], ["Mg", "2b", 0.5, 0, 0.2894], ["Cu", "2a", 0, 0, 0.7185], ["Cu", "2b", 0.5, 0, 0.5859]], "relaxed_in": "r²SCAN", "starting_structure": "a calculated one from the Alexandria database"}, "ground_state": {"method": "r²SCAN", "program": "our DFT code", "energy_above_hull_meV_per_atom": 69, "magnetic_order": "none"}, "notes_on_the_results": {"notes": ["Within 1.5 eV of the Fermi level the density of states, per eV and atom and averaged over about 0.1 eV, is highest (0.85) at +1.35 eV. Within 1.5 eV of the Fermi level it is lowest (0.28) at −1.45 eV.", "The rest of the states lies in shells that aren't named, such as most elements' outer s, or in no orbital, as between the atoms. At the Fermi level it is so large that the named shells are a poor description. Most metals' empty p shells aren't projected on, so their neighbours' counts and shares take in part of that weight.", "The remaining notes are on the crystal's structure and ground state.", "Another structure of this formula, one built by analogy with a form of CeMgCu₂, in space group P6_3/mmc, lies 49 meV per atom below the crystal."]}, "run_times": {"this_property": ["Our DFT code, r²SCAN single point with density of states (4 atoms, 900 k-points, 5,776-point k-mesh for the density of states): 45 s on 16 vCPUs (Intel Xeon)."]}}